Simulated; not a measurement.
{"material": "ScIr on 3C-SiC(110)", "family": "contacts to silicon carbide", "design": {"semiconductor": "3C-SiC", "face": "(110)", "contact": "ScIr"}, "name": "ScIr on 3C-SiC(110)", "semiconductor": "3C-SiC", "semiconductor_face": "(110)", "contact": "ScIr", "contact_structure": "relaxed from COD 1537629", "contact_space_group": "Pm-3m", "spin": "none, so any magnetic order is left out", "terminating_element": null, "segregated_element": null, "method": "Periodic cells of alternating semiconductor and contact, each with two interfaces and its own orientation of the contact, which takes the strain. The learned potential PET-MAD chose each cell's endings and arrangement. Our DFT code then relaxed all but the semiconductor's middle in r²SCAN (PAW, 480 eV). A barrier joins r²SCAN's Fermi level to the bulk's HSE06 band edges through the electrostatic potential in that middle, with spin–orbit coupling in the valence edge. It and the interface energy are means of the cell's two interfaces. The interface energy is against the bulk semiconductor and the strained contact, whose strain energy is the learned potential's, at the chemical potentials given, which are in the middle of any range that is left free, and against the pure element for any added atoms. That with no reservoir has each cell at the potentials that favour it least, of those that the two crystals allow. A relaxation has settled once its forces are under 0.12 eV/Å and the next step promises under 0.03 eV, or once they are under 0.35 eV/Å and two steps have gained under 0.03 eV.", "check_against_measurements": {"summary": "This method failed its comparison with measurements on such contacts. Against 8 published barriers of cleanly laid or reacted contacts on bare 6H-SiC, it was 0.39 eV off (root mean square), and 0.18 eV too high on average. Seven more, on oxygen-covered 3C-SiC, were 0.71 eV too low. Over all 15, the difference between two contacts was 0.51 eV off, which is worse than the 0.41 eV of predicting none, and had the right sign in only 12 of 23 pairs that differ by 0.2 eV or more. Most compounds, and interface energies, are unchecked. The calculated gaps are 0.11 to 0.14 eV under the measured ones in Hara's thesis (Kyoto University). So these values are this method's, and aren't known to be a real contact's.", "properties": {}}, "notes": ["with one cell, the barrier is that of the arrangement found, and another search could give a different one", "every interface is clean and at 0 K; the search lets the outer 3 to 4 Å of each crystal mix, which for a reactive metal can take up most or all of the contact, as that may be only 11 Å thick", "the search is short and can miss the lowest arrangement, and the barriers have no image lowering or band bending", "the k-mesh is shifted to leave out the zone's centre, so states at a band's very edge aren't sampled; a negative barrier means that the Fermi level lies in the band, and its size is rough", "VASP supplied the band edges' small steps from the k-mesh to the true extrema, and the spin–orbit shift"], "caution": "Some of these results are doubtful; see the notes after them.", "electron_barrier_eV": -0.2, "hole_barrier_eV": 2.43, "hse06_band_gap_eV": 2.22, "interface_energy_J_per_m2": 1.62, "interface_energy_with_no_reservoir_J_per_m2": 1.62, "values_are": "means over the cells", "cells_without_a_result": 0, "barrier_standard_error_eV": 0.27, "barrier_standard_error_is": "from the 0.27 eV by which such a contact's cells usually scatter", "chemical_potentials_against_the_elements_eV": {"Si": -0.36, "C": -0.36, "Sc": -1.14, "Ir": -1.14}, "cells": [{"contact_face": "(110)", "contact_strains_percent": [-4.2, -4.2], "area_angstrom2": 26.8, "formula": "C24Ir12Sc12Si24", "electron_barrier_eV": -0.2, "hole_barrier_eV": 2.43, "interface_energy_J_per_m2": 1.62, "k_mesh": [6, 6, 1], "largest_force_eV_per_angstrom": 0.092, "relaxation_settled": true, "thickest_mixed_layer_angstrom": 0.0, "contact_atoms": 24, "contact_atoms_over_3.6_angstrom_from_the_semiconductors": 16, "structure_from_the_learned_potential": {"lattice_angstrom": [[3.079, 4.354, 0.0], [-3.079, 4.354, 0.0], [-1.541, 0.006, 32.39]], "species": ["Sc", "Sc", "Ir", "Ir", "Ir", "Ir", "Sc", "Sc", "C", "C", "Si", "Si", "C", "C", "Si", "Si", "Si", "C", "Si", "C", "Si", "C", "Si", "C", "Si", "C", "Si", "C", "Si", "C", "Si", "C", "Si", "C", "Si", "C", "Si", "C", "Si", "C", "Si", "C", "Si", "C", "Si", "C", "Si", "C", "Si", "Si", "C", "C", "Si", "Si", "C", "C", "Sc", "Sc", "Ir", "Ir", "Ir", "Ir", "Sc", "Sc", "Ir", "Ir", "Sc", "Sc", "Ir", "Ir", "Sc", "Sc"], "cartesian_positions_angstrom": [[1.537, 2.255, -12.724], [-1.542, 2.255, -12.724], [-0.004, 4.434, -12.58], [-0.004, 0.081, -12.58], [-0.006, 6.46, -10.398], [-0.006, 2.106, -10.398], [-1.544, 4.321, -10.193], [1.535, 4.321, -10.192], [0.002, 7.64, -8.458], [0.002, 3.286, -8.458], [-1.537, 2.195, -8.385], [1.541, 2.195, -8.385], [1.54, 5.416, -6.922], [-1.538, 5.417, -6.922], [0.0, 4.352, -6.937], [0.001, -0.002, -6.937], [-1.539, 6.532, -5.371], [0.0, 7.617, -5.404], [-1.539, 2.178, -5.372], [0.0, 3.263, -5.404], [-3.079, 4.354, -3.848], [-1.539, 5.442, -3.848], [0.0, 4.354, -3.848], [1.539, 5.442, -3.848], [-1.539, 6.531, -2.309], [0.0, 7.619, -2.309], [-1.539, 2.177, -2.309], [0.0, 3.265, -2.309], [-3.079, 4.354, -0.77], [-1.539, 5.442, -0.77], [0.0, 4.354, -0.77], [1.539, 5.442, -0.77], [-1.539, 6.531, 0.77], [0.0, 7.619, 0.77], [-1.539, 2.177, 0.77], [0.0, 3.265, 0.77], [-3.079, 4.354, 2.309], [-1.539, 5.442, 2.309], [0.0, 4.354, 2.309], [1.539, 5.442, 2.309], [-1.539, 6.531, 3.848], [0.0, 7.619, 3.848], [-1.539, 2.177, 3.848], [0.0, 3.265, 3.848], [-3.079, 4.354, 5.372], [-1.54, 5.439, 5.402], [-0.001, 4.354, 5.372], [1.538, 5.439, 5.402], [-1.54, 2.172, 6.937], [1.538, 2.172, 6.937], [-0.001, 3.238, 6.92], [-0.001, 7.591, 6.92], [0.0, 0.014, 8.385], [0.0, 4.368, 8.385], [1.54, 5.458, 8.458], [-1.538, 5.458, 8.458], [-0.007, 6.494, 10.2], [-0.007, 2.14, 10.2], [1.531, 4.278, 10.4], [-1.548, 4.278, 10.4], [-1.546, 2.257, 12.584], [1.533, 2.257, 12.584], [-0.005, 4.431, 12.729], [-0.005, 0.077, 12.729], [1.533, 4.499, 15.041], [-1.546, 4.499, 15.041], [-0.006, 2.312, 15.003], [-0.006, 6.666, 15.003], [1.534, 2.324, 17.35], [-1.545, 2.324, 17.35], [-0.005, 0.138, 17.393], [-0.005, 4.492, 17.393]]}, "structure_relaxed_in_r2scan": {"lattice_angstrom": [[3.079, 4.354, 0.0], [-3.079, 4.354, 0.0], [-1.543, 0.016, 32.386]], "species": ["Sc", "Sc", "Ir", "Ir", "Ir", "Ir", "Sc", "Sc", "C", "C", "Si", "Si", "C", "C", "Si", "Si", "Si", "C", "Si", "C", "Si", "C", "Si", "C", "Si", "C", "Si", "C", "Si", "C", "Si", "C", "Si", "C", "Si", "C", "Si", "C", "Si", "C", "Si", "C", "Si", "C", "Si", "C", "Si", "C", "Si", "Si", "C", "C", "Si", "Si", "C", "C", "Sc", "Sc", "Ir", "Ir", "Ir", "Ir", "Sc", "Sc", "Ir", "Ir", "Sc", "Sc", "Ir", "Ir", "Sc", "Sc"], "cartesian_positions_angstrom": [[1.538, 2.253, -12.703], [-1.541, 2.253, -12.703], [-0.002, 4.426, -12.604], [-0.002, 0.073, -12.604], [-0.002, 6.446, -10.376], [-0.002, 2.093, -10.376], [-1.541, 4.329, -10.206], [1.537, 4.329, -10.206], [0.002, 7.645, -8.455], [0.002, 3.291, -8.455], [-1.538, 2.197, -8.393], [1.541, 2.197, -8.393], [1.541, 5.421, -6.91], [-1.538, 5.421, -6.91], [0.001, 4.355, -6.952], [0.001, 0.001, -6.952], [-1.539, 6.536, -5.382], [0.0, 7.622, -5.394], [-1.539, 2.182, -5.383], [-0.0, 3.268, -5.394], [-3.079, 4.354, -3.848], [-1.539, 5.442, -3.848], [0.0, 4.354, -3.848], [1.539, 5.442, -3.848], [-1.539, 6.531, -2.309], [0.0, 7.619, -2.309], [-1.539, 2.177, -2.309], [0.0, 3.265, -2.309], [-3.079, 4.354, -0.77], [-1.539, 5.442, -0.77], [0.0, 4.354, -0.77], [1.539, 5.442, -0.77], [-1.539, 6.531, 0.77], [0.0, 7.619, 0.77], [-1.539, 2.177, 0.77], [0.0, 3.265, 0.77], [-3.079, 4.354, 2.309], [-1.539, 5.442, 2.309], [0.0, 4.354, 2.309], [1.539, 5.442, 2.309], [-1.539, 6.531, 3.848], [0.0, 7.619, 3.848], [-1.539, 2.177, 3.848], [0.0, 3.265, 3.848], [-3.08, 4.359, 5.382], [-1.54, 5.444, 5.394], [-0.001, 4.359, 5.382], [1.538, 5.445, 5.394], [-1.54, 2.179, 6.951], [1.538, 2.179, 6.951], [-0.001, 3.244, 6.911], [-0.001, 7.598, 6.91], [-0.0, 0.021, 8.393], [-0.0, 4.374, 8.393], [1.54, 5.468, 8.455], [-1.539, 5.468, 8.455], [-0.005, 6.508, 10.207], [-0.005, 2.154, 10.207], [1.533, 4.271, 10.376], [-1.545, 4.271, 10.376], [-1.544, 2.256, 12.605], [1.534, 2.256, 12.605], [-0.005, 4.436, 12.704], [-0.005, 0.082, 12.704], [1.534, 4.485, 15.026], [-1.544, 4.485, 15.026], [-0.005, 2.301, 15.004], [-0.005, 6.655, 15.004], [1.534, 2.311, 17.361], [-1.545, 2.311, 17.361], [-0.005, 0.128, 17.384], [-0.005, 4.481, 17.384]]}}], "notes_on_the_results": {"notes": ["at electron barriers under 0.02 eV the Fermi level is inside r²SCAN's own conduction band, whose electrons may hold the barrier up"]}, "run_times": ["structure search with the learned potential PET-MAD, 2 runs (72 to 104 atoms): 519 to 593 s each on 16 vCPUs (AMD EPYC).", "r²SCAN relaxation in our DFT code (72 atoms): 65 s on 16 vCPUs (Intel Xeon).", "r²SCAN single point in our DFT code (72 atoms): 143 s on 16 vCPUs (Intel Xeon)."]}